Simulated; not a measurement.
{"formula": "Li6RuN4", "space_group": "P4_2/nmc", "property": "effective masses", "method": {"name": "r²SCAN without spin–orbit coupling or phonons, as the bare bands' conductivity masses, averaged over each edge's carriers at 300 K", "program": "The DFT code and BoltzTraP2 26.3.1"}, "notes": ["A carrier's mass is the harmonic mean over directions.", "The distance to the next band is the least at one k-point, among the states within 0.1 eV of the edge.", "The moments are held in their order, which a real crystal may have lost at 300 K. Another order, even of nearly the same energy, can halve or double a heavy mass.", "The remaining notes are on the crystal's structure and ground state.", "r²SCAN can choose the wrong magnetic order, or give one to a crystal that really has none."], "caution": "Some of these results are doubtful; see the notes after them.", "structure": {"origin_choice": 2, "cell": {"a": 6.605, "c": 4.866}, "sites": [["Li", "4d", 0.25, 0.25, 0.1595], ["Li", "8f", 0.5351, 0.4649, 0.25], ["Ru", "2a", 0.75, 0.25, 0.75], ["N", "8g", 0.25, 0.5056, 0.4438]], "relaxed_in": "r²SCAN", "starting_structure": "a calculated one from the Materials Project"}, "values": {"electron_mass_mₑ": 3.1, "electron_masses_by_direction_mₑ": {"in the ab plane": 3.5, "along c": 2.6}, "electron_density_of_states_mass_mₑ": 3.0, "effective_density_of_conduction_states_at_300_K_per_cm3": 1.3e+20, "conduction_bottom_at": "Z", "distance_to_the_next_conduction_band_of_its_spin_eV": 0.45, "hole_mass_mₑ": 3.7, "hole_masses_by_direction_mₑ": {"in the ab plane": 2.8, "along c": 9.6}, "hole_density_of_states_mass_mₑ": 3.7, "effective_density_of_valence_states_at_300_K_per_cm3": 1.8e+20, "valence_top_at": "Z", "distance_to_the_next_valence_band_of_its_spin_eV": 0.36}, "ground_state": {"method": "r²SCAN", "program": "dft", "energy_above_hull_meV_per_atom": 0, "magnetic_order": "antiferromagnetic"}, "notes_on_the_results": {"notes": ["The gap of these bands, 0.49 eV, is well under HSE06's, 1.48, but HSE06 can overstate the gaps of such compounds, so either may be the nearer.", "The real crystal may be a metal, without these band edges.", "The remaining notes are on the crystal's structure and ground state.", "Without a U, the gap in r²SCAN of a compound with moments on an open d shell can be several times too narrow.", "The ground state leaves out spin–orbit coupling, which is strong on Ru, and can change or remove the moments, and with them the order and any gap."], "on_the_method": {"known_error": "We have no test on magnets or on bands as narrow as its electrons' and holes', whose masses depend strongly on the functional, and whose real carriers often hop as small polarons."}}, "run_times": {"this_property": ["r²SCAN single point with band energies, 5 runs (22 atoms, 180 k-points, spin-polarised): from 24 s (bands at 67 k-points) to 63 s (bands at 320 k-points) on 16 vCPUs (Intel Xeon), summing to 3.5 min.", "BoltzTraP2, band interpolation and Boltzmann transport (22 atoms, 8 bands, 257 irreducible k-points): 5 s on 4 vCPUs (AMD EPYC).", "Together these used 57 vCPU-minutes."]}}